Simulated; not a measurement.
{"formula": "LaNiO2", "space_group": "P4/mmm", "property": "the elastic constants, and the bulk, shear and Young's moduli", "method": {"name": "small strains, starting from the crystal as relaxed in vdW-DF3-opt2", "program": "VASP 6.6.1", "run_in": "vdW-DF3-opt2", "as_run": ["VASP strained the relaxed crystal, in vdW-DF3-opt2."], "in_general": "The cell is strained slightly along each independent direction, its atoms are relaxed, and the elastic constants are read from the stresses, in the ground state's own method and magnetic order. The moduli are Hill's means for a dense polycrystal at 0 K. They say how a perfect crystal gives at first, and nothing of when it yields or breaks. Our DFT code, VASP or ABINIT gives the forces and stresses, and our own scripts fit the constants to them. Outside our DFT code they also relax the atoms, and they correct VASP's stress for its cutoff.", "caveats": ["The ground state's runs didn't search the filling of the open d or f shell, so a state of lower energy, perhaps with a gap, may have been missed."]}, "notes": ["VASP strained the relaxed crystal, in vdW-DF3-opt2."], "caution": "Some of these results are doubtful; see the notes after them.", "values": {"bulk_modulus_in_GPa": 158, "shear_modulus_in_GPa": 71, "Young's_modulus_in_GPa": 184}, "structure": {"cell": {"a": 3.93, "c": 3.354}, "sites": [["La", "1a", 0, 0, 0], ["Ni", "1d", 0.5, 0.5, 0.5], ["O", "2e", 0, 0.5, 0.5]], "relaxed_in": "vdW-DF3-opt2", "starting_structure": "a calculated one from the Materials Project"}, "notes_on_the_results": {"notes": ["Elastic constants in GPa (atoms relaxed under strains of about 2%, x along a and y in the plane of a and b): C₁₁ = 309, C₁₂ = 129, C₁₃ = 78.5, C₃₃ = 250, C₄₄ = 48.5, C₆₆ = 80.8.", "A polycrystal, by Hill's mean: bulk modulus 158 GPa, shear modulus 70.6 GPa, Young's modulus 184 GPa, Poisson's ratio 0.31.", "The constants are rough, as the moments change abruptly under strain."], "on_the_method": {"caveats": ["The constants are rough, as the moments change abruptly under strain."]}}, "run_times": {"this_calculation": ["The learned potential PET-OMat, finite-difference Hessian to precondition DFT's relaxation, 5 runs (8 atoms): 1 s each on 4 vCPUs (AMD EPYC), summing to 5 s.", "VASP, vdW-DF3-opt2 relaxation in a fixed cell for the elastic constants, 5 runs (8 atoms, 13×13×13 k-mesh, spin-polarised, 1 step): 15 to 76 min each on 16 vCPUs (AMD EPYC), summing to 3.3 h.", "Together these used 52 vCPU-hours."]}}